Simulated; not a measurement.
{"material": "amorphous Sn₃₉Ga₃₇In₂₄ oxide", "family": "amorphous oxide semiconductors", "design": {"base": "In", "second": "Sn", "second_percent": 39, "third": "Ga", "third_percent": 37, "fourth": null, "fourth_percent": 0}, "nominal_atomic_percent": {"Ga": 13.73, "In": 8.91, "O": 62.89, "Sn": 14.47}, "method": "One cell of this glass, which learned potentials quenched from the melt and DFT then relaxed. One cell's values scatter about the glass's. Springs kept the hot anions from pairing. So fast a quench leaves more disorder than a real glass has, and the composition may really crystallise or unmix. VASP then calculated the cells in r²SCAN+rVV10 at one k-point, without spin. A cell counts as relaxed if no force is over 0.15 eV/Å. A learned potential proposes how the ions follow a strain or a field, and directions in which it slides are pinned. That can leave one cell's modulus a fifth too high. The moduli are Voigt's averages, an upper bound. Neighbours are counted within 1.32 times the cation's usual distance to its three nearest anions, and their means are over the cations. The mean bond length averages each kind of bond's median. The formation energy is from the elements' crystals and molecules, whose runs had their own cutoff and k-meshes, with no correction. The electrons' responses are plain r²SCAN's. ε∞ is from our DFT code, by perturbation theory on a 3×3×3 mesh, with the cells as VASP had relaxed them. The ions' part of κ is VASP's, with Born charges from a finite field at one k-point. The spectrum is VASP's, of independent electrons on a 3×3×3 mesh, with the empty bands raised by HSE06's shift. Tauc's line is fitted where α is 30,000 to 200,000 per cm, and no gap is given where it ends well below the cells' lowest transitions. The index is at 633 nm, from our DFT code's ε∞, with that spectrum's dispersion.", "check_against_measurements": {"summary": "Against measurements on dense films and bulk glasses of oxides and oxynitrides, this method's mean error, and its root-mean-square error in a change, were: density 1% low and 5% (45 cases); Young's modulus 18% low and 21% (29 cases); index 1% high and 3% (34 cases); dielectric constant κ 3% low and 37% (76 cases); Tauc gap 13% low and 23% (31 cases, and 1 with no value). Over amorphous materials of all sorts, they were 1% high and 2% for 50 bond lengths, and 1% high and 13% for 53 coordination numbers. No formation energy or thermal conductivity was compared. Those cases had ε∞ from VASP's finite field at one k-point, so the index and κ with our DFT code's ε∞ haven't been compared with measurements.", "properties": {"density": {"bar": "met", "least_change_taken_as_resolved": "12%"}, "Young's modulus": {"bar": "missed, with an error in a change of 21% (23% among films), against a bar of 11% and 64% for predicting no change", "least_change_taken_as_resolved": "26%"}, "refractive index": {"bar": "missed, with an error in a change of 4.1% among films, against a bar of 3.5% and 19% for predicting no change", "least_change_taken_as_resolved": "7%"}, "dielectric constant κ": {"bar": "missed, with an error in a change of 37% (45% among films), against a bar of 15% and 90% for predicting no change", "least_change_taken_as_resolved": "57%"}, "mean bond length": {"bar": "missed, with an error in a change of 2.7% among films, against a bar of 2% and 22% for predicting no change", "least_change_taken_as_resolved": "4%"}, "mean coordination number": {"bar": "missed, with an error in a change of 13% (15% among films), against a bar of 10% and 69% for predicting no change", "least_change_taken_as_resolved": "17%"}}}, "atoms_in_the_cell": {"Ga": 14, "In": 8, "O": 61, "Sn": 14}, "density_g_per_cm3": 6.177, "youngs_modulus_gpa": 113.903, "mean_coordination": 5.25, "mean_bond_length_angstrom": 2.023, "formation_energy_ev_per_atom": -1.824, "static_dielectric_constant": 13.745, "refractive_index": 2.089, "bulk_modulus_gpa": 109.874, "shear_modulus_gpa": 42.91, "electronic_dielectric_constant": 4.151, "hse06_gap_between_levels_at_gamma_ev": 2.284, "failures": [], "structure_from_the_learned_potential": {"cubic_cell_side_angstrom": 10.695, "positions_angstrom": {"Ga": [[6.093, 4.746, 1.636], [7.074, 7.009, 6.775], [7.009, 1.58, 2.079], [6.002, 0.354, 10.032], [0.272, 4.435, 7.227], [9.432, 5.533, 9.718], [3.141, 4.825, 6.403], [4.421, 8.444, 8.614], [2.697, 10.591, 6.483], [0.163, 1.195, 6.618], [6.212, 3.733, 5.773], [8.779, 7.089, 2.061], [3.585, 4.088, 3.675], [4.278, 0.639, 3.49]], "In": [[3.002, 2.391, 8.57], [2.885, 8.309, 4.675], [6.242, 3.663, 8.99], [0.461, 4.545, 1.19], [1.128, 10.32, 9.629], [8.755, 9.99, 1.029], [6.676, 6.955, 10.149], [8.183, 1.227, 5.64]], "O": [[8.808, 1.196, 2.188], [4.392, 5.299, 2.511], [7.764, 5.419, 9.045], [10.288, 8.606, 2.01], [7.336, 6.16, 1.266], [2.63, 8.226, 2.517], [0.958, 10.654, 5.452], [0.003, 5.875, 8.407], [10.072, 4.85, 5.642], [3.805, 0.201, 1.734], [10.042, 3.807, 10.267], [4.506, 4.022, 5.318], [3.13, 3.552, 10.541], [6.602, 2.512, 7.106], [5.186, 8.505, 2.965], [7.468, 2.943, 4.617], [8.202, 8.57, 10.147], [6.693, 5.172, 3.502], [4.247, 4.559, 8.15], [2.086, 8.874, 0.082], [6.622, 10.568, 5.822], [1.582, 6.06, 6.39], [5.911, 7.403, 8.206], [1.528, 0.754, 7.831], [2.058, 4.419, 4.59], [8.816, 10.117, 4.506], [1.934, 3.676, 7.314], [10.127, 2.8, 7.654], [3.92, 6.591, 5.131], [0.784, 7.933, 4.572], [7.519, 2.289, 9.879], [3.77, 1.548, 6.657], [1.815, 5.913, 0.105], [1.146, 5.949, 2.571], [9.26, 0.459, 7.406], [3.074, 7.109, 8.67], [0.664, 0.308, 2.722], [9.709, 3.893, 2.89], [7.237, 5.26, 6.109], [0.05, 8.799, 8.672], [2.233, 8.733, 6.679], [4.59, 7.184, 0.228], [6.559, 7.734, 5.071], [1.193, 2.755, 1.858], [4.241, 9.876, 7.522], [9.31, 6.43, 3.722], [8.575, 7.964, 7.07], [4.808, 9.573, 10.128], [6.819, 0.158, 0.893], [5.53, 4.926, 10.486], [9.965, 6.403, 0.628], [6.012, 2.954, 1.641], [9.845, 0.326, 10.108], [7.796, 8.664, 2.4], [3.625, 2.354, 3.052], [2.284, 1.173, 10.212], [6.134, 0.576, 3.436], [3.615, 10.251, 4.771], [10.06, 2.029, 5.079], [6.917, 10.492, 8.516], [5.016, 1.683, 9.146]], "Sn": [[0.63, 5.909, 4.473], [8.479, 4.705, 4.365], [10.422, 2.018, 3.083], [3.979, 8.912, 1.167], [9.348, 2.133, 9.347], [6.907, 9.445, 4.043], [5.375, 6.646, 3.79], [3.628, 5.524, 9.992], [5.502, 0.713, 7.264], [1.168, 7.505, 1.26], [8.697, 9.41, 8.364], [1.252, 7.441, 7.809], [2.927, 2.01, 1.156], [10.669, 9.632, 3.96]]}}, "structure_relaxed_by_dft": {"cubic_cell_side_angstrom": 10.681, "positions_angstrom": {"Ga": [[6.082, 4.733, 1.628], [7.08, 6.971, 6.774], [7.003, 1.589, 2.094], [6.005, 0.37, 10.028], [0.267, 4.436, 7.222], [9.405, 5.527, 9.715], [3.143, 4.834, 6.398], [4.409, 8.435, 8.603], [2.691, 10.591, 6.47], [0.159, 1.212, 6.607], [6.194, 3.703, 5.746], [8.768, 7.074, 2.058], [3.552, 4.086, 3.661], [4.275, 0.639, 3.501]], "In": [[3.008, 2.391, 8.55], [2.866, 8.29, 4.683], [6.237, 3.663, 8.962], [0.479, 4.545, 1.184], [1.133, 10.316, 9.614], [8.752, 9.975, 1.034], [6.668, 6.959, 10.134], [8.162, 1.214, 5.627]], "O": [[8.815, 1.217, 2.172], [4.369, 5.302, 2.498], [7.745, 5.418, 8.999], [10.284, 8.609, 2.009], [7.346, 6.129, 1.24], [2.621, 8.231, 2.52], [0.96, 10.649, 5.44], [0.006, 5.871, 8.415], [10.041, 4.844, 5.64], [3.822, 0.203, 1.731], [10.015, 3.797, 10.272], [4.492, 4.022, 5.294], [3.126, 3.559, 10.527], [6.615, 2.489, 7.083], [5.181, 8.483, 2.961], [7.446, 2.916, 4.572], [8.193, 8.56, 10.132], [6.681, 5.161, 3.488], [4.246, 4.56, 8.127], [2.09, 8.863, 0.071], [6.607, 10.521, 5.822], [1.57, 6.056, 6.383], [5.904, 7.395, 8.19], [1.527, 0.771, 7.822], [2.023, 4.406, 4.581], [8.801, 10.095, 4.496], [1.931, 3.669, 7.307], [10.099, 2.802, 7.651], [3.909, 6.573, 5.144], [0.768, 7.923, 4.578], [7.498, 2.283, 9.869], [3.781, 1.561, 6.631], [1.819, 5.915, 0.102], [1.15, 5.952, 2.57], [9.246, 0.451, 7.387], [3.068, 7.094, 8.664], [0.679, 0.315, 2.714], [9.711, 3.903, 2.889], [7.23, 5.222, 6.098], [0.045, 8.8, 8.661], [2.227, 8.725, 6.688], [4.589, 7.171, 0.242], [6.554, 7.7, 5.07], [1.21, 2.754, 1.849], [4.223, 9.877, 7.525], [9.288, 6.423, 3.727], [8.587, 7.934, 7.058], [4.813, 9.561, 10.118], [6.82, 0.156, 0.908], [5.526, 4.916, 10.463], [9.955, 6.405, 0.628], [5.964, 2.935, 1.624], [9.84, 0.337, 10.106], [7.781, 8.648, 2.399], [3.608, 2.343, 3.062], [2.292, 1.175, 10.205], [6.136, 0.573, 3.448], [3.617, 10.223, 4.773], [10.042, 2.04, 5.068], [6.91, 10.469, 8.505], [5.011, 1.694, 9.132]], "Sn": [[0.61, 5.901, 4.464], [8.464, 4.687, 4.357], [10.427, 2.027, 3.078], [3.982, 8.905, 1.168], [9.331, 2.13, 9.346], [6.89, 9.417, 4.044], [5.357, 6.628, 3.795], [3.63, 5.518, 9.986], [5.499, 0.705, 7.255], [1.169, 7.504, 1.257], [8.687, 9.393, 8.346], [1.245, 7.433, 7.81], [2.951, 2.014, 1.152], [10.659, 9.626, 3.948]]}}, "run_times": ["melt and quench on the learned potential PET-MAD-S 1.6, 6 runs (97 to 100 atoms): 4,520 to 6,127 s each on 4 vCPUs (Intel Xeon).", "r²SCAN response to a field in our DFT code, 4 runs (97 atoms): 26 to 35 s each on one H100."]}